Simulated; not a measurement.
{"formula": "TlInS2", "space_group": "I4/mcm", "property": "band gap under pressure", "method": {"name": "r²SCAN+rVV10, from cells of slightly less and more volume with the shape and atoms relaxed, at 0 K", "program": "dft", "known_error": "In our tests of r²SCAN on nine mostly stiff crystals without moments, the gap's dE/d ln V was on average 1.0 eV from the measured one and its dE/dP 7 meV per GPa, though a soft crystal's error per GPa can be many times that."}, "notes": ["The slopes leave out spin–orbit coupling, which can change them.", "The remaining notes are on the crystal's structure and ground state.", "Without spin–orbit coupling, a narrow gap in r²SCAN+rVV10 of a compound of Sb, Te, Hg or Tl can be too wide as well as too narrow.", "With spin–orbit coupling a gap in r²SCAN+rVV10 is usually too narrow, so it needn't be nearer the real one than the gap without."], "structure": {"cell": {"a": 7.794, "c": 6.663}, "sites": [["Tl", "4a", 0, 0, 0.25], ["In", "4b", 0, 0.5, 0.25], ["S", "8h", 0.1685, 0.6685, 0]], "relaxed_in": "r²SCAN+rVV10", "starting_structure": "a calculated one from the Materials Project"}, "values": {"gap_slope_with_pressure_meV_per_GPa": -65.8, "gap_slope_with_log_volume_eV": 2.24, "least_direct_gap_slope_with_log_volume_eV": 2.24, "hydrostatic_bulk_modulus_GPa": 34.1}, "ground_state": {"method": "r²SCAN+rVV10", "program": "dft", "energy_above_hull_meV_per_atom": 30, "band_gap_eV": 1.14, "band_gap_with_spin_orbit_eV": 0.91, "magnetic_order": "none"}, "notes_on_the_results": {"notes": ["With 2% less and more volume (steps of 0.02 in ln V), and the shape and atoms relaxed, the pressure changes by +0.72 and −0.65 GPa, which is a bulk modulus of 34.1 GPa. Each 1% of volume changes a by 0.41% and c by 0.18%.", "The r²SCAN+rVV10 gap changes by −47 meV when squeezed and by +43 meV when stretched, so dE/d ln V is 2.24 eV and dE/dP is −65.8 meV per GPa.", "The gap stays direct, so the least direct gap has nearly the same slope.", "The remaining notes are on the crystal's structure and ground state.", "The crystal lies 30 meV per atom above another structure of this formula, a measured one (COD 7222901) in space group P6_3/mmc."]}, "run_times": {"this_property": ["r²SCAN+rVV10 relaxation in a fixed cell, 5 runs (8 atoms, 192 k-points): from 4 s to 6 s (both of those: 1 step) on 16 vCPUs, summing to 27 s.", "r²SCAN+rVV10 single point with band energies, 3 runs (8 atoms, 45 k-points, bands at 38 k-points): 9 s each on 4 vCPUs (Intel Xeon), summing to 27 s.", "Together these used 9.0 vCPU-minutes."]}}